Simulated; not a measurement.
{"formula": "CaLa5S6", "space_group": "C2/m", "property": "relaxed structure and formation energy", "method": {"name": "r²SCAN+rVV10", "program": "dft"}, "notes": ["A learned potential took the relaxation's first steps, and DFT finished it. No distortion of lower symmetry was looked for, except any that an order of spins or orbitals brings, so the crystal may be unstable against one.", "The hull is built from a list of measured and predicted phases of these elements, in the same method. Most of those were relaxed by a learned potential and then loosely by DFT, which in a few left the potential's cell as it was.", "The states at the Fermi level are averaged over about 0.1 eV.", "A label such as La1 counts that element's sites, in the structure's order.", "The formation energy is relative to fcc Ca, double hcp La and orthorhombic S₈.", "Our list of phases has no other structure of this formula, so none was compared."], "values": {"formation_energy_eV_per_atom": -2.444, "energy_above_hull_meV_per_atom": 26, "cohesive_energy_eV_per_atom": 5.93, "band_gap_eV": 0.0, "states_at_fermi_level_per_eV_per_atom": 0.44, "unenhanced_sommerfeld_coefficient_mJ_per_K2_per_mol_of_atoms": 1.03, "density_g_per_cm3": 5.16, "volume_Å3_per_atom": 24.85, "magnetic_order": "none", "dimensions_of_bonding": 3, "is_polar": false, "nearest_neighbours_Å": {"Ca–S": 2.85, "La–S": 2.92}, "neighbours": {"Ca": "6 S at 2.85 Å [CaS₆ octahedron]", "La1": "6 S (4 at 2.92 and 2 at 2.99 Å) [LaS₆ octahedron]", "La2": "6 S (4 at 2.92 and 2 at 2.93 Å) [LaS₆ octahedron]", "La3": "6 S (2 at 2.92, 2 at 2.93 and 2 at 2.97 Å) [LaS₆ octahedron]", "S1": "1 Ca at 2.85 Å and 5 La (4 at 2.93 and 1 at 2.99 Å)", "S2": "1 Ca at 2.85 Å and 5 La (4 at 2.92 and 1 at 2.97 Å)"}, "lowest_mixture_of_other_formulas": [{"formula": "LaS", "space_group": "Fm-3m", "share_of_atoms": 0.833, "formation_energy_eV_per_atom": -2.466, "structure_is_from": "the Materials Project"}, {"formula": "CaS", "space_group": "Fm-3m", "share_of_atoms": 0.167, "formation_energy_eV_per_atom": -2.485, "structure_is_from": "the Materials Project"}], "energy_above_that_mixture_meV_per_atom": 26}, "structure": {"cell": {"a": 7.136, "b": 12.398, "c": 7.151, "beta": 109.54}, "sites": [["Ca", "2a", 0, 0, 0], ["La", "2d", 0, 0.5, 0.5], ["La", "4g", 0, 0.3333, 0], ["La", "4h", 0, 0.1684, 0.5], ["S", "4i", 0.243, 0, 0.7549], ["S", "8j", 0.2438, 0.1624, 0.2443]], "relaxed_in": "r²SCAN+rVV10", "before_relaxation": {"source": "a calculated one from the Alexandria database", "space_group": "C2/m", "cell": {"a": 7.162, "b": 12.426, "c": 7.169, "beta": 109.48}, "sites": [["Ca", "2a", 0, 0, 0], ["La", "2d", 0, 0.5, 0.5], ["La", "4g", 0, 0.3335, 0], ["La", "4h", 0, 0.1678, 0.5], ["S", "4i", 0.2437, 0, 0.7544], ["S", "8j", 0.2446, 0.1631, 0.2452]]}}, "notes_on_the_results": {"notes": ["Through its 6 S, Ca shares edges with 12 La, and corners with 6 La. Through their 6 S, La1 and La3 each share edges with 2 Ca and 10 La, and corners with 2 Ca and 4 La (La–S–La 177°). Through its 6 S, La2 shares edges with 3 Ca and 9 La, and corners with 6 La (La–S–La 177°).", "The relaxed crystal is itself among the listed phases, one from Alexandria.", "No lower state came from starting with parallel or opposed spins."], "on_the_method": {"known_error": "On compounds with a large volume per atom in our tests, it missed measured formation enthalpies by 0.06 eV per atom and volumes by 1.7% on average. Its competing phases and elements may have used any of our builds. Put on one zero, their energies agreed within 0.13 meV per atom in nine of ten, but about one magnetic run in fifty ended in another state."}}, "run_times": {"relaxation_and_ground_state": ["The learned potential PET-MAD, first guess at the structure, which DFT may not use (12 atoms): 16 s on 4 vCPUs (AMD EPYC).", "r²SCAN+rVV10 single point (12 atoms, 36 k-points, spin-polarised): 20 s on 4 vCPUs (AMD EPYC).", "r²SCAN+rVV10 single point, 11 runs: from 7 s (12 atoms, 5×5×5 k-mesh, light settings) to 18 s (12 atoms, 5×5×5 k-mesh, spin-polarised, light settings) on 16 vCPUs (AMD EPYC), summing to 2.1 min.", "r²SCAN+rVV10 relaxation (12 atoms, 135 k-points, 4 steps): 13 s on 16 vCPUs (AMD EPYC).", "r²SCAN+rVV10 single point with band energies (12 atoms, 180 k-points, bands at 241 k-points): 16 s on 16 vCPUs (AMD EPYC).", "Together these used 44 vCPU-minutes."]}}